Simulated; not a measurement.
{"formula": "Pb3Zr2TiO9", "space_group": "Cm", "property": "Raman spectrum", "method": {"name": "harmonic modes at Γ, from force constants, Born charges and Raman tensors by perturbation theory in r²SCAN, with Placzek's formula for a powder's areas at 532 nm and 300 K, off resonance", "program": "The DFT code, with our own scripts for the modes, their symmetries and their areas", "known_error": "In our tests on 40 insulators, half of 110 measured Raman lines were met within 1.4%, and nine in ten within 7%; the line of largest area was the one that is measured strongest in 8 of 10 crystals (whose spectra we took from memory), and no efficiency was set against a measured one."}, "notes": ["Strongest means of largest area. Widths aren't calculated, and a narrow line may stand taller.", "Only a few kinds of bond are examined in naming a mode's motion, so it may also stretch others.", "Wavevectors q are in the reciprocal axes of the conventional cell.", "The vibrations are calculated without spin–orbit coupling, which can shift them with such heavy atoms.", "The remaining notes are on the crystal's structure and ground state.", "In a wide-gap oxide of Ti, V, Nb, Ta, Mo or W, the gap in r²SCAN is typically 0 to 15% below the measured edge of absorption, by our tests.", "With spin–orbit coupling a gap in r²SCAN is usually too narrow, so it needn't be nearer the real one than the gap without."], "caution": "Some of these results are doubtful; see the notes after them.", "values": {"lines_allowed_by_symmetry": 42, "strongest_line_cm-1": 598, "strongest_line_percent_of_area": 12, "strongest_line_efficiency_1e-9_per_cm_per_sr": 210, "total_efficiency_1e-9_per_cm_per_sr": 1800, "lines": [{"frequency_cm-1": 31, "symmetry": "A″", "area_percent_of_strongest": null, "kinetic_energy_and_motion": "Pb 90%"}, {"frequency_cm-1": 40, "symmetry": "A″", "area_percent_of_strongest": null, "kinetic_energy_and_motion": "Pb 94%"}, {"frequency_cm-1": 63, "symmetry": "A′", "area_percent_of_strongest": "<1", "kinetic_energy_and_motion": "Pb 82%"}, {"frequency_cm-1": 66, "symmetry": "A′", "area_percent_of_strongest": 1, "kinetic_energy_and_motion": "Pb 89%"}, {"frequency_cm-1": 76, "symmetry": "A′", "area_percent_of_strongest": 72, "kinetic_energy_and_motion": "O 42%, Pb 39%, Zr 15%"}, {"frequency_cm-1": 83, "symmetry": "A″", "area_percent_of_strongest": 41, "kinetic_energy_and_motion": "O 44%, Pb 35%, Zr 17%"}, {"frequency_cm-1": 84, "symmetry": "A′", "area_percent_of_strongest": "<1", "kinetic_energy_and_motion": "Pb 88%"}, {"frequency_cm-1": 92, "symmetry": "A′", "area_percent_of_strongest": 10, "kinetic_energy_and_motion": "Pb 84%"}, {"frequency_cm-1": 117, "symmetry": "A″", "area_percent_of_strongest": 3, "kinetic_energy_and_motion": "Zr 59%, O 32%"}, {"frequency_cm-1": 123, "symmetry": "A″", "area_percent_of_strongest": 19, "kinetic_energy_and_motion": "O 60%, Ti 19%, Zr 18%"}, {"frequency_cm-1": 127, "symmetry": "A′", "area_percent_of_strongest": 4, "kinetic_energy_and_motion": "Zr 55%, O 23%, Pb 21%"}, {"frequency_cm-1": 137, "symmetry": "A′", "area_percent_of_strongest": 75, "kinetic_energy_and_motion": "Zr 46%, Pb 30%, O 19%"}, {"frequency_cm-1": 156, "symmetry": "A′", "area_percent_of_strongest": 83, "kinetic_energy_and_motion": "O 36%, Ti 32%, Pb 23%"}, {"frequency_cm-1": 178, "symmetry": "A″", "area_percent_of_strongest": 4, "kinetic_energy_and_motion": "O 95%"}, {"frequency_cm-1": 188, "symmetry": "A″", "area_percent_of_strongest": 6, "kinetic_energy_and_motion": "O 72%, Zr 22%"}, {"frequency_cm-1": 205, "symmetry": "A′", "area_percent_of_strongest": 5, "kinetic_energy_and_motion": "Zr 65%, O 29%"}, {"frequency_cm-1": 213, "symmetry": "A′", "area_percent_of_strongest": 24, "kinetic_energy_and_motion": "Zr 50%, O 43%"}, {"frequency_cm-1": 222, "symmetry": "A″", "area_percent_of_strongest": 13, "kinetic_energy_and_motion": "O 71%, Zr 27%"}, {"frequency_cm-1": 235, "symmetry": "A″", "area_percent_of_strongest": 5, "kinetic_energy_and_motion": "O 99%"}, {"frequency_cm-1": 237, "symmetry": "A″", "area_percent_of_strongest": 9, "kinetic_energy_and_motion": "O 84%"}, {"frequency_cm-1": 238, "symmetry": "A′", "area_percent_of_strongest": 21, "kinetic_energy_and_motion": "O 53%, Ti 26%, Zr 17%"}, {"frequency_cm-1": 246, "symmetry": "A′", "area_percent_of_strongest": 7, "kinetic_energy_and_motion": "O 73%, Zr 26%"}, {"frequency_cm-1": 267, "symmetry": "A′", "area_percent_of_strongest": 38, "kinetic_energy_and_motion": "O 71%, Ti 18%"}, {"frequency_cm-1": 270, "symmetry": "A″", "area_percent_of_strongest": 19, "kinetic_energy_and_motion": "O 91%"}, {"frequency_cm-1": 275, "symmetry": "A″", "area_percent_of_strongest": 20, "kinetic_energy_and_motion": "O 97%"}, {"frequency_cm-1": 295, "symmetry": "A′", "area_percent_of_strongest": 23, "kinetic_energy_and_motion": "O 98%"}, {"frequency_cm-1": 314, "symmetry": "A′", "area_percent_of_strongest": 29, "kinetic_energy_and_motion": "O 91%"}, {"frequency_cm-1": 316, "symmetry": "A″", "area_percent_of_strongest": 26, "kinetic_energy_and_motion": "O 97%"}, {"frequency_cm-1": 317, "symmetry": "A″", "area_percent_of_strongest": 12, "kinetic_energy_and_motion": "O 55%, Ti 44%"}, {"frequency_cm-1": 325, "symmetry": "A′", "area_percent_of_strongest": 8, "kinetic_energy_and_motion": "O 99%"}, {"frequency_cm-1": 344, "symmetry": "A′", "area_percent_of_strongest": 33, "kinetic_energy_and_motion": "O 62%, Ti 37%"}, {"frequency_cm-1": 419, "symmetry": "A′", "area_percent_of_strongest": 5, "kinetic_energy_and_motion": "O 77%, Zr 21%"}, {"frequency_cm-1": 459, "symmetry": "A′", "area_percent_of_strongest": 13, "kinetic_energy_and_motion": "O 72%, Ti 23%"}, {"frequency_cm-1": 494, "symmetry": "A″", "area_percent_of_strongest": 2, "kinetic_energy_and_motion": "O 89%; stretches Ti–O"}, {"frequency_cm-1": 502, "symmetry": "A″", "area_percent_of_strongest": "<1", "kinetic_energy_and_motion": "O 95%"}, {"frequency_cm-1": 510, "symmetry": "A″", "area_percent_of_strongest": 8, "kinetic_energy_and_motion": "O 95%"}, {"frequency_cm-1": 516, "symmetry": "A′", "area_percent_of_strongest": 23, "kinetic_energy_and_motion": "O 92%"}, {"frequency_cm-1": 551, "symmetry": "A′", "area_percent_of_strongest": 4, "kinetic_energy_and_motion": "O 96%"}, {"frequency_cm-1": 562, "symmetry": "A′", "area_percent_of_strongest": 40, "kinetic_energy_and_motion": "O 95%"}, {"frequency_cm-1": 598, "symmetry": "A′", "area_percent_of_strongest": 100, "kinetic_energy_and_motion": "O 90%; stretches Ti–O"}, {"frequency_cm-1": 703, "symmetry": "A′", "area_percent_of_strongest": 30, "kinetic_energy_and_motion": "O 95%"}, {"frequency_cm-1": 727, "symmetry": "A′", "area_percent_of_strongest": 26, "kinetic_energy_and_motion": "O 91%; stretches Ti–O"}], "optical_modes_by_where_symmetry_allows_them": {"Raman and infrared": "25A′ + 17A″"}, "mean_electronic_permittivity": 5.65}, "structure": {"cell": {"a": 5.96, "b": 5.84, "c": 12.179, "beta": 90.65}, "sites": [["Pb", "2a", 0, 0, 0], ["Pb", "2a", 0.0036, 0, 0.3425], ["Pb", "2a", 0.0024, 0, 0.6864], ["Zr", "2a", 0.4472, 0, 0.1843], ["Zr", "2a", 0.4486, 0, 0.5276], ["Ti", "2a", 0.4715, 0, 0.8564], ["O", "2a", 0.3997, 0, 0.0159], ["O", "2a", 0.403, 0, 0.7053], ["O", "2a", 0.4046, 0, 0.3602], ["O", "4b", 0.1586, 0.2517, 0.8633], ["O", "4b", 0.1656, 0.2363, 0.1965], ["O", "4b", 0.1679, 0.2369, 0.5393]], "relaxed_in": "r²SCAN", "starting_structure": "a calculated one from the Materials Project"}, "ground_state": {"method": "r²SCAN", "program": "dft", "energy_above_hull_meV_per_atom": 32, "magnetic_order": "none"}, "notes_on_the_results": {"notes": ["Its lines under 50 cm⁻¹ aren't counted among the strongest, in the shares or in the efficiencies. They lie close to the laser's own line, and their areas go nearly as the inverse square of an unsure frequency. As calculated, and in percent of the strongest line above 50 cm⁻¹, those areas are 7 at 31 and 5 at 40 cm⁻¹.", "The line at 156 cm⁻¹ is 83% as strong as the strongest, so a small error could make them change places.", "In the vibration at 598 cm⁻¹, with the largest move of an atom taken as 0.1 Å, the first-order changes of length include −0.04 to +0.12 Å for Ti–O (1.83 to 1.99 Å long, and changing most at 1.83), −0.01 to +0.06 Å for Zr–O (2.02 to 2.18 Å long, and changing most at 2.07) and −0.04 to 0.00 Å for Pb–O (2.39 to 2.76 Å long, and changing most at 2.42).", "For the three strongest lines above 50 cm⁻¹, the sites with at least 15% of the kinetic energy are: O4 (76%) in the A′ line at 598 cm⁻¹; Ti (32%) and O4 (27%) in the A′ line at 156 cm⁻¹; Zr2 (32%) and Pb3 (16%) in the A′ line at 137 cm⁻¹. An element's sites are numbered in the structure's order.", "Polar modes are given at their transverse frequencies, with only the Raman area that is scattered within about 15 cm⁻¹ of those. Their longitudinal and oblique waves scatter at other frequencies, up to 735 cm⁻¹, and are left out of the lines, the total and the shares.", "Its harmonic spectrum, by frozen waves, has a mode of 49i cm⁻¹ at q = (1, 0, 1/2), so the crystal may distort at 0 K, and all of this is for the undistorted structure."]}, "run_times": {"this_property": ["r²SCAN DFPT Γ-point phonons, permittivity and Born charges with their ground state (15 atoms, 50 k-points, further k-points of its own for the field's response): 44 s on 16 vCPUs (AMD EPYC).", "r²SCAN DFPT Γ-point phonons with their ground state (15 atoms, 192 k-points): 1.7 min on 16 vCPUs (AMD EPYC).", "r²SCAN DFPT Raman tensors and χ⁽²⁾ with their ground state (15 atoms, 32 k-points, 192-point k-mesh for the density and further k-points of its own for the field's response): 2.4 min on 16 vCPUs (AMD EPYC).", "Together these used 77 vCPU-minutes."]}}